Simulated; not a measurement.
{"formula": "NbO(PO4)", "space_group": "P4/n", "property": "refractive index and optical absorption", "method": {"name": "r²SCAN by independent particles, moved to HSE06's gap, without excitons, local fields, phonons or spin–orbit coupling", "program": "dft", "known_error": "In our tests on 54 crystals with direct gaps over 1.2 eV, it missed the refractive index measured below the gap by 3% on average, while Abbe numbers were about a quarter too high, and absorption near the edge was often only half the measured."}, "notes": ["The onsets share the error of HSE06's gap. In our tests on 35 oxides of early transition metals to which it gave over 4 eV, HSE06's gap was always wider than the measured one, mostly an edge of absorption, by 1.0 eV on average.", "Coordinates of k are in the reciprocal axes of the conventional cell.", "The remaining notes are on the crystal's structure and ground state.", "In a wide-gap oxide of Ti, V, Nb, Ta, Mo or W, the gap in r²SCAN is typically 0 to 15% below the measured edge of absorption, by our tests."], "structure": {"origin_choice": 2, "cell": {"a": 6.419, "c": 4.103}, "sites": [["Nb", "2c", 0.25, 0.25, 0.2813], ["P", "2a", 0.25, 0.75, 0], ["O", "2c", 0.25, 0.25, 0.7097], ["O", "8g", 0.0561, 0.73, 0.786]], "relaxed_in": "r²SCAN", "starting_structure": "a measured one from the Crystallography Open Database"}, "values": {"refractive_index_at_long_wavelengths": 1.93, "electronic_permittivity": 3.71, "refractive_index_at_589_nm": 1.97, "refractive_index_at_589_nm_by_polarisation": {"across c": 1.93, "along c": 2.03}, "birefringence_at_long_wavelengths": 0.096, "birefringence_at_589_nm": 0.099, "abbe_number": 32, "onset_of_direct_absorption_at_1_per_μm_eV": 5.22, "onset_above_band_gap_eV": 0.25, "onset_of_direct_absorption_at_10_per_μm_eV": 5.33, "direct_absorption_at_589_nm_per_μm": 0, "efficiency_of_an_ideal_solar_cell_0.5_μm_thick_by_direct_absorption_percent": 0.0}, "ground_state": {"method": "r²SCAN", "program": "dft", "energy_above_hull_meV_per_atom": 0, "magnetic_order": "none"}, "notes_on_the_results": {"notes": ["Every transition is moved up by 1.17 eV, which makes the least direct gap 5.20 eV, as in HSE06. The band gap in HSE06 is 4.97 eV, and without phonons nothing is absorbed between the two.", "The transition across r²SCAN's least direct gap, at a point near k = (0.29, 0.01, 0.5), is weak: its Kane energy 2|p|²/m is 0.06 eV, as a mean over polarisations (0.01 across c and 0.14 along c). That is summed over the 2 transitions within about 0.03 eV of the lowest. The first transition at that point whose mean Kane energy is 1 eV or more lies 1.88 eV higher.", "The polarisations' onsets lie close together: their spread, from where one reaches 1 per μm to where all do, is 0.01 eV.", "Up to 12 eV, the mean ε₂, smoothed, has peaks of 3.8 at 5.9 eV, 8.1 at 6.9 eV and 2.9 at 9.0 eV."]}, "run_times": {"this_property": ["HSE06 single point with band energies (14 atoms, 45 k-points, bands at 4 k-points): 68 s on 16 vCPUs (Intel Xeon).", "r²SCAN single point with independent-particle optics, 2 runs (14 atoms, 90 k-points): 10 s (1 k-point for the optics, 34 empty bands) and 3.7 min (49 empty bands) on 4 vCPUs (Intel Xeon).", "Together these used 34 vCPU-minutes."]}}